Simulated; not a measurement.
{"formula": "KNa2P", "space_group": "Pmmn", "property": "orbital make-up of the electronic states", "method": {"name": "r²SCAN+rVV10, with Löwdin's projections of the states", "program": "our DFT code", "known_error": "In our tests on 61 crystals, our DFT code and VASP agreed within 0.05 eV on a centre and 1 point on a share nine times in ten, but another choice of orbitals often changes a share by 10 to 60% of itself, and typically moves a centre by 0.1 eV, or by 0.3 for an early metal's d and 0.7 for a metal's p."}, "notes": ["Our DFT code projects the states on free atoms' orbitals, made orthogonal by Löwdin's method, and our own script averages over energy, so counts and shares are approximate.", "A shell's centre is the mean energy of the middle 80% of its filled states, over all its element's atoms, and its marks are the means around their 10% and 90% points. Its count includes its share of the bonds, so a formally empty shell has one too.", "Energies are from the valence-band top, and states are counted down to −17 eV. A shell may have gaps between its marks, so its centre is a mean and needn't be a level. Weight in a distant band can pull a mark far out, and the centre too.", "The shares of the highest filled and the lowest empty state are means over any states that are degenerate with them. Those within 0.3 eV can differ, since a flatter band nearby can outweigh that state."], "caution": "Some of these results are doubtful; see the notes after them.", "values": {"filled_shells": {"K 3p": {"electrons_per_atom": 6.0, "centre_eV": -14.5, "lower_mark_eV": -14.6, "upper_mark_eV": -14.4}, "P 3p": {"electrons_per_atom": 4.7, "centre_eV": -0.64, "lower_mark_eV": -1.5, "upper_mark_eV": -0.2}}, "shares_within_0.3_eV_of_the_valence_band_top_percent": {"P 3p": 93, "the rest": 7}, "shares_within_0.3_eV_of_the_conduction_band_bottom_percent": {"P 3p": 13, "the rest": 87}, "shares_of_the_highest_filled_state_percent": {"P 3p": 96, "the rest": 4}, "shares_of_the_lowest_empty_state_percent": {"P 3p": 1, "the rest": 99}}, "structure": {"origin_choice": 2, "cell": {"a": 4.912, "b": 6.455, "c": 6.925}, "sites": [["K", "2a", 0.25, 0.25, 0.0661], ["Na", "4e", 0.25, 0.023, 0.6186], ["P", "2b", 0.25, 0.75, 0.2835]], "relaxed_in": "r²SCAN+rVV10", "starting_structure": "a calculated one from the Alexandria database"}, "ground_state": {"method": "r²SCAN+rVV10", "program": "our DFT code", "energy_above_hull_meV_per_atom": 27, "magnetic_order": "none"}, "notes_on_the_results": {"notes": ["The highest energy at which K 3p holds most of the states is −14.36 eV, and the next band begins 5.90 eV above that.", "At the conduction-band bottom the band is so light that few k-points lie near it, so the shares within 0.3 eV of it may be off by 10 points.", "The rest of the states lies in shells that aren't named, such as most elements' outer s, or in no orbital, as between the atoms. At the conduction-band bottom it is so large that the named shells are a poor description. Most metals' empty p shells aren't projected on, so their neighbours' counts and shares take in part of that weight.", "The remaining notes are on the crystal's structure and ground state.", "Another structure of this formula, one built by analogy with a form of KNa₂Sb, in space group Fm-3m, lies 11 meV per atom below the crystal.", "At its size, the gap in r²SCAN+rVV10 is typically 20 to 40% too narrow, by our tests, and can be under half the real one."]}, "run_times": {"this_property": ["Our DFT code, r²SCAN+rVV10 single point with density of states (8 atoms, 150 k-points, 792-point k-mesh for the density of states): 11 s on 16 vCPUs (Intel Xeon)."]}}